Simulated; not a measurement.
{"formula": "Cs2Rb3KF6", "space_group": "C2/m", "property": "Bader charges", "method": {"name": "r²SCAN, with Bader's analysis of the density", "program": "our DFT code", "known_error": "In our tests on over 100 crystals, our DFT code's and VASP's mean charges of an element differed by 0.01 e in the median, and by about 0.3 e at most, in perchlorates, where our DFT code's match a calculation with all the electrons."}, "notes": ["A Bader charge is not an oxidation state: in a salt it's usually smaller, and in an alloy it also counts how the atoms share the space.", "Our own script averages the atoms' charges, and gives any maximum of the density on a bond between two like atoms of a non-metal or metalloid to those atoms.", "The remaining notes are on the crystal's structure and ground state.", "The gap of a halide in r²SCAN is typically 25 to 35% too narrow, by our tests."], "values": {"mean_charges_e": {"Cs": 0.89, "Rb": 0.88, "K": 0.88, "F": -0.88}, "mean_basin_volumes_Å3": {"Cs": 34.6, "Rb": 26.7, "K": 21.3, "F": 18.5}}, "structure": {"cell": {"a": 17.628, "b": 4.041, "c": 8.115, "beta": 103.15}, "sites": [["Cs", "4i", 0.3344, 0, 0.1704], ["Rb", "2a", 0, 0, 0], ["Rb", "4i", 0.3348, 0, 0.6631], ["K", "2c", 0, 0, 0.5], ["F", "4i", 0.1602, 0, 0.5682], ["F", "4i", 0.1609, 0, 0.095], ["F", "4i", 0.4966, 0, 0.7363]], "relaxed_in": "r²SCAN", "starting_structure": "a calculated one from the Alexandria database"}, "ground_state": {"method": "r²SCAN", "program": "our DFT code", "energy_above_hull_meV_per_atom": 16, "magnetic_order": "none"}, "run_times": {"this_property": ["Our DFT code, r²SCAN single point with Bader charges (12 atoms, 162 k-points): 13 s on 4 vCPUs (AMD EPYC)."]}}